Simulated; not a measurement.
{"formula": "C22H22MnN8O6S2", "space_group": "P-1", "property": "magnetocrystalline anisotropy and orbital moments", "method": {"name": "r²SCAN with spin–orbit coupling, in the projected form, by second variation", "program": "dft", "known_error": "On insulators with first-row d³ or high-spin d⁵ ions in our tests, it missed the measured anisotropy by up to 0.35 meV per magnetic atom. On eight of those in the DFT code, second variation missed by up to 0.13 meV, which was half of that crystal's measured value, and gave the wrong sign for one with a tiny anisotropy. r²SCAN has no unique form for spins that can tilt. On 60 random magnets with small cells, in the DFT code but with older PAW data and coarser k-meshes, the spin–orbit part in its multicollinear form, which we trust less, differed from the projected form's by a median of 21%, and had the other sign for 6. In the projected form, second variation came within 10% of self-consistent runs for 56 of the 58 of those that had both."}, "notes": ["These values belong to the calculated collinear order, which may well not be the real one, and another order would have others.", "The anisotropy is for 0 K, and includes the dipolar energy.", "The remaining notes are on the crystal's structure and ground state.", "Without a U, the gap in r²SCAN+rVV10 of a compound with moments on an open d shell can be several times too narrow.", "r²SCAN+rVV10 can choose the wrong magnetic order, or give one to a crystal that really has none."], "caution": "Some of these results are doubtful; see the notes after them.", "structure": {"cell": {"a": 7.876, "b": 9.708, "c": 9.922, "alpha": 59.76, "beta": 85.48, "gamma": 75.18}, "sites": [["Mn", "1a", 0, 0, 0], ["C", "2i", 0.1416, 0.9438, 0.7111], ["C", "2i", 0.1656, 0.1766, 0.674], ["C", "2i", 0.1808, 0.2572, 0.0122], ["C", "2i", 0.1902, 0.0276, 0.5611], ["C", "2i", 0.2466, 0.6105, 0.621], ["C", "2i", 0.2595, 0.5973, 0.4892], ["C", "2i", 0.3381, 0.0087, 0.1537], ["C", "2i", 0.3959, 0.555, 0.7208], ["C", "2i", 0.4166, 0.1093, 0.1717], ["C", "2i", 0.4233, 0.5293, 0.4493], ["C", "2i", 0.4438, 0.5154, 0.3123], ["O", "2i", 0.1426, 0.4781, 0.2667], ["O", "2i", 0.1801, 0.7563, 0.1386], ["O", "2i", 0.3293, 0.5699, 0.0463], ["N", "2i", 0.1264, 0.0381, 0.7804], ["N", "2i", 0.1905, 0.1023, 0.0536], ["N", "2i", 0.2054, 0.1748, 0.5401], ["N", "2i", 0.315, 0.2659, 0.0812], ["H", "2i", 0.0816, 0.3639, 0.9326], ["H", "2i", 0.1181, 0.8227, 0.7747], ["H", "2i", 0.1644, 0.2796, 0.6889], ["H", "2i", 0.1196, 0.6618, 0.6497], ["H", "2i", 0.1435, 0.6401, 0.4139], ["H", "2i", 0.2175, 0.2757, 0.436], ["H", "2i", 0.2141, 0.9971, 0.4696], ["H", "2i", 0.3351, 0.3718, 0.0685], ["H", "2i", 0.3778, 0.877, 0.2038], ["H", "2i", 0.3855, 0.5666, 0.8242], ["H", "2i", 0.466, 0.9145, 0.7633], ["S", "2i", 0.2606, 0.5852, 0.1802]], "relaxed_in": "r²SCAN+rVV10", "starting_structure": "a measured one from the Crystallography Open Database"}, "values": {"anisotropy_constant_MJ_per_m3": 0.0016, "anisotropy_energy_meV_per_magnetic_atom": 0.0064, "easy_axis": "[1 0.44 −0.13]", "hard_axis": "[−0.65 1 −0.63]", "direction_is_clear_of_the_known_error": false, "spin_magnetisation_T": 0.09}, "ground_state": {"method": "r²SCAN+rVV10", "program": "dft", "energy_above_hull_meV_per_atom": 211, "magnetic_order": "ferromagnetic", "kind_of_order_is_decided_in_this_method": false}, "notes_on_the_results": {"notes": ["Spin–orbit coupling is added to the collinear state by second variation. In r²SCAN the spin moments within atomic spheres are Mn 4.25 μB. Without spin–orbit coupling, and on a rough k-mesh, the gap is about 1.2 eV.", "The easiest direction comes out as [1 0.44 −0.13]. Spins along [−0.35 0.17 1] cost 0.0064 meV per magnetic atom more, and along [−0.65 1 −0.63], the hardest, 0.0361. The barrier between the first two is K = 0.0016 MJ/m³. K is less than semilocal functionals usually miss by in an insulator, so which direction is easier isn't settled.", "In meV per magnetic atom, the energy along [−0.35 0.17 1] less that along [1 0.44 −0.13] is made of +0.0037 from spin–orbit coupling in second variation and +0.0027 from the dipolar fields between the atoms (without a sample's shape). Half the change in each element's spin–orbit energy is Mn +0.0048, C +0.0000, O −0.0003, N −0.0004, H +0.0000, S −0.0003. That splits what two elements cause together equally between them, and would add up to the first part if second order were exact.", "Orbital moments projected on orthogonalised (Löwdin) atomic orbitals are all under 0.002 μB.", "The anisotropy field 2|K|/M would be 0.044 T and the hardness 0.49, but no field, magnetic hardness or energy product is given as a value, since K's sign isn't settled.", "The dipolar part is summed over the spin density of the run without spin–orbit coupling. It leaves out each atom's field on itself, taking an atom to be all the points that lie nearest to it. With touching spheres as the atoms, it would be +0.0030 meV per magnetic atom, in place of +0.0027.", "In its projected form, r²SCAN sees the spin density only along the direction that is being tested, so a tilt of the spins away from that direction has no exchange field.", "The finest k-mesh has 144 points, with a smearing of 0.05 eV. The directions are compared by their free energies at that smearing. The PAW data and the cutoff, of 594 eV, are the defaults of the DFT code.", "The remaining notes are on the crystal's structure and ground state.", "The magnetic order is undecided, since the lowest states are too close to rank with confidence. The spins lie 7.9 Å or more apart and hardly couple, so they would be paramagnetic at all but the lowest temperatures."]}, "run_times": {"this_property": ["r²SCAN single point (61 atoms, 18 k-points, spin-polarised): 47 s on 8 vCPUs (Intel Xeon).", "NumPy and SciPy, dipolar sum over the spin density: 99 s on 8 vCPUs (Intel Xeon).", "r²SCAN single point with force-theorem magnetic anisotropy, continued from the converged state, 2 runs (61 atoms, 18 k-points, spin-polarised): 2.6 min and 8.7 min (144-point k-mesh for the non-self-consistent bands) on 8 vCPUs (Intel Xeon).", "Together these used 1.8 vCPU-hours."]}}